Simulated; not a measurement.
{"formula": "Mo8Fe", "space_group": "I4/mmm", "property": "altermagnetism and spin splitting", "method": {"name": "r²SCAN", "program": "dft", "known_error": "Its classing of a given order agreed with a second analysis for all 137 antiferromagnets in our tests, so it is as sure as the calculated order and structure."}, "notes": ["The remaining notes are on the crystal's structure and ground state.", "r²SCAN puts the magnetic metals Cr, Fe and Co too low in energy beside many of their compounds, so one that has been made can seem unstable, most of all where that element is among its competing phases.", "r²SCAN can give a metal moments that are too large, or that the real one lacks, and can choose the wrong order."], "structure": {"cell": {"a": 9.352, "c": 3.148}, "sites": [["Mo", "8h", 0.3346, 0.3346, 0], ["Mo", "8i", 0.3304, 0, 0], ["Fe", "2a", 0, 0, 0]], "relaxed_in": "r²SCAN", "starting_structure": "a calculated one from the Alexandria database"}, "values": {"is_altermagnet": false, "largest_spin_moment_within_a_sphere_μB": 2.93}, "ground_state": {"method": "r²SCAN", "program": "dft", "energy_above_hull_meV_per_atom": 71, "magnetic_order": "antiferromagnetic"}, "notes_on_the_results": {"notes": ["In the calculated order, spins are parallel out to 6.30 Å, and opposed in all of the Fe–Fe pairs at 6.80 Å and in all at 8.13 Å. The real crystal's pattern can be another.", "It isn't an altermagnet, since a translation takes one spin's atoms to the other's, which makes the two spins' bands the same at every k-point. None of the orders that were searched is one."]}}